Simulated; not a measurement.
{"formula": "CrMn2NiN", "space_group": "P-4m2", "property": "altermagnetism and spin splitting", "method": {"name": "r²SCAN", "program": "dft", "known_error": "Its classing of a given order agreed with a second analysis for all 137 antiferromagnets in our tests, so it is as sure as the calculated order and structure."}, "notes": ["In the calculated order, spins are opposed in all of the Cr–Mn pairs at 2.64 Å and in all of the Mn–Mn pairs at 2.76 Å. The real crystal's pattern can be another.", "The remaining notes are on the crystal's structure and ground state.", "r²SCAN can give a metal moments that are too large, or that the real one lacks, and can choose the wrong order.", "r²SCAN's large moments on Mn made several metals' volumes over 5% too large in our tests."], "caution": "The crystal's structure or ground state is in some doubt; see the notes after the results.", "values": {"is_altermagnet": false, "largest_spin_moment_within_a_sphere_μB": 3.04}, "structure": {"cell": {"a": 3.873, "c": 3.901}, "sites": [["Cr", "1a", 0, 0, 0], ["Mn", "2g", 0, 0.5, 0.4611], ["Ni", "1b", 0.5, 0.5, 0], ["N", "1d", 0, 0, 0.5]], "relaxed_in": "r²SCAN", "starting_structure": "a calculated one from the Alexandria database"}, "ground_state": {"method": "r²SCAN", "program": "dft", "energy_above_hull_meV_per_atom": 121, "magnetic_order": "antiferromagnetic", "kind_of_order_is_decided_in_this_method": false}, "notes_on_the_results": {"notes": ["It isn't an altermagnet, since a translation takes one spin's atoms to the other's, which makes the two spins' bands the same at every k-point. None of the orders that were searched is one.", "The remaining notes are on the crystal's structure and ground state.", "The crystal's relaxation began in space group P4/mmm with 5 atoms in the primitive cell, and didn't keep that symmetry.", "The magnetic order is undecided, since the lowest states are too close to rank with confidence."]}}